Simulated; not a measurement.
{"formula": "Hf3NiRh2Ga2Al", "space_group": "Amm2", "property": "Bader charges", "method": {"name": "r²SCAN, with Bader's analysis of the density", "program": "our DFT code", "known_error": "In our tests on over 100 crystals, our DFT code's and VASP's mean charges of an element differed by 0.01 e in the median, and by about 0.3 e at most, in perchlorates, where our DFT code's match a calculation with all the electrons."}, "notes": ["A Bader charge is not an oxidation state: in a salt it's usually smaller, and in an alloy it also counts how the atoms share the space.", "Our own script averages the atoms' charges, and gives any maximum of the density on a bond between two like atoms of a non-metal or metalloid to those atoms.", "Electrons between the atoms, as in an electride, count as an atom's unless the density has a maximum there.", "The values leave out spin–orbit coupling."], "structure": {"cell": {"a": 3.281, "b": 12.449, "c": 7.132}, "sites": [["Hf", "2a", 0, 0, 0], ["Hf", "4d", 0, 0.1994, 0.4104], ["Ni", "2a", 0, 0, 0.6086], ["Rh", "4e", 0.5, 0.1647, 0.1104], ["Ga", "4e", 0.5, 0.1296, 0.7344], ["Al", "2b", 0.5, 0, 0.354]], "relaxed_in": "r²SCAN", "starting_structure": "a calculated one from the Open Quantum Materials Database"}, "values": {"mean_charges_e": {"Hf": 1.64, "Ni": -1.59, "Rh": -2.03, "Ga": -0.27, "Al": 1.28}, "mean_basin_volumes_Å3": {"Hf": 13.6, "Ni": 18.0, "Rh": 22.7, "Ga": 16.1, "Al": 9.5}}, "ground_state": {"method": "r²SCAN", "program": "our DFT code", "energy_above_hull_meV_per_atom": 22, "magnetic_order": "none"}, "run_times": {"this_property": ["Our DFT code, r²SCAN single point with Bader charges (9 atoms, 600 k-points): 74 s on 4 vCPUs (AMD EPYC)."]}}